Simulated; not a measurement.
{"formula": "Li(H2SeO3)(HSeO3)", "space_group": "Pc", "property": "an insulator's quasiparticle gap, as photoemission measures it", "method": {"name": "G₀W₀, starting from the crystal as relaxed in r²SCAN", "program": "dft", "settings": {"start": "PBE"}, "as_run": ["G₀W₀ from PBE, by the DFT code, on the structure that r²SCAN relaxed in the DFT code, with the screening's full dependence on frequency and without spin–orbit coupling or phonons."], "by_quantity": ["band gap, least direct gap: G₀W₀ from PBE"], "in_general": "One step of many-body perturbation theory corrects a starting functional's band edges for screened exchange and correlation. Excitons, phonons and spin–orbit coupling, which usually lower absorption edges, are left out. Started from r²SCAN it averaged 0.1 eV above 24 simple solids' measured gaps, and started from HSE06 0.3, scattering by 0.2. From r²SCAN, shallow filled d levels left gaps too narrow, by 1.4 eV in CuCl and 0.5 in ZnO, probably partly because our basis is incomplete. The DFT code calculates the quasiparticle levels. Our own scripts extrapolate them in plane waves and k-points, interpolate the corrections onto the crystal's denser bands, and for heavy atoms may estimate spin–orbit coupling from its effect in r²SCAN.", "caveats": ["One step of GW depends on its start. From PBE it usually leaves gaps too narrow, most with shallow filled d levels, or where it more than doubles PBE's gap."]}, "notes": ["G₀W₀ from PBE, by the DFT code, on the structure that r²SCAN relaxed in the DFT code, with the screening's full dependence on frequency and without spin–orbit coupling or phonons."], "structure": {"cell": {"a": 5.46, "b": 7.935, "c": 7.137, "beta": 122.91}, "sites": [["Li", "2a", 0, 0.2395, 0], ["H", "2a", 0.0072, 0.392, 0.6063], ["H", "2a", 0.4996, 0.2269, 0.5605], ["H", "2a", 0.9039, 0.1485, 0.3317], ["Se", "2a", 0.33, 0.1008, 0.7752], ["Se", "2a", 0.6149, 0.3935, 0.2282], ["O", "2a", 0.0764, 0.0247, 0.5226], ["O", "2a", 0.171, 0.2724, 0.8038], ["O", "2a", 0.4164, 0.2904, 0.3009], ["O", "2a", 0.5792, 0.2045, 0.7204], ["O", "2a", 0.8094, 0.2291, 0.1973], ["O", "2a", 0.9015, 0.4801, 0.4811]], "relaxed_in": "r²SCAN", "starting_structure": "a measured one, of the deuterated compound, from the Crystallography Open Database"}, "values": {"band_gap_by_G₀W₀_from_PBE_in_eV": 7.01, "least_direct_gap_by_G₀W₀_from_PBE_in_eV": 7.06, "excess_of_the_least_direct_gap_over_the_band_gap_by_G₀W₀_from_PBE_in_eV": 0.05}, "notes_on_the_results": {"notes": ["Band gap by G₀W₀: 7.01 eV, indirect, from the zone-boundary point k = (0.5, 0, 0) to the zone-boundary point k = (0.5, 0.5, 0). The least direct gap is 7.06 eV, at the zone-boundary point k = (0.5, 0, 0). Here k is in the reciprocal axes of the conventional cell.", "In PBE, G₀W₀'s two edge states lie 4.41 eV apart. With bare exact exchange in place of PBE's exchange and correlation they would lie 13.6 eV apart, so screening takes back 6.6 eV. The quasiparticles' weights Z are 0.78 at the top and 0.81 at the bottom.", "Convergence: 24 k-points, with the screening and the empty bands cut off at 100 eV, give an unconverged 6.70 eV. Extrapolating the mesh, from 12 and 24 points, changes that by −0.01 eV. Extrapolating the basis, by runs with harder PAW files and cutoffs of up to 260 eV on a coarser mesh, and by a remainder that is fitted to higher cutoffs in small cells, changes it by +0.31 eV. The numerical error is about ±0.07 eV, mostly from the basis.", "Spin–orbit coupling changes r²SCAN's gap by under 0.02 eV."], "on_the_method": {"caveats": ["The numerical error is about ±0.07 eV, mostly from the basis."], "uncertainty_of_the_calculation": {"band gap": "0.07 eV"}}}, "run_times": {"this_calculation": ["G₀W₀@PBE quasiparticle energies with their ground state, 4 runs (24 atoms): from 75 s (4 k-points, 663 bands, 100 eV screening cutoff) to 8.1 min (4 k-points, 1,323 bands, 165 eV screening cutoff) on 4 vCPUs (AMD EPYC), summing to 17 min.", "G₀W₀@PBE quasiparticle energies with their ground state, 2 runs (24 atoms): 5.8 min (24 k-points, 663 bands, 100 eV screening cutoff) and 11 min (4 k-points, 2,545 bands, 260 eV screening cutoff) on 16 vCPUs (AMD EPYC).", "r²SCAN single point with band energies, 2 runs (24 atoms, 40 k-points): 9 s (bands at 1 k-point) and 11 s (bands at 13 k-points) on 4 vCPUs (AMD EPYC).", "r²SCAN+SOC single point with band energies (24 atoms, 40 k-points, with a search for the band edges over many further k-points): 39 s on 16 vCPUs (Intel Xeon).", "Together these used 5.9 vCPU-hours."]}}